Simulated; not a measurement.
{"series": "H that leaves one passivated site, to end in a nearby bond (at H111, a dangling bond on Si, backed by one Ge, one O and one Si) in a stack of SiO₂ on strained Si₀.₅Ge₀.₅(001), by the charge", "what_changes": "the charge", "about": "These values are gathered from the members' own records, and the series may have further members that aren't given here. A pair of members is compared in the methods that have both. The methods disagree on it if two put it in opposite orders, each by more than any stated margin, and it's otherwise too close to tell if one is within that margin. Signs are counted likewise. A percentage is null where the mean size is within the margin. Agreement between methods doesn't show that they're right.", "quantities": [{"quantity": "the top's height over the separated reactants, with the site neutral, any molecule in the gas and any carrier at the band edge of Si₀.₅Ge₀.₅, in eV", "methods_and_checks": [{"for": ["−1", "+1"], "about": "Plane-wave PAW DFT, with waves that fade out about a cutoff of 510 eV and end at 561, the one k-point (¼, ¼, ¼) and 0.01 eV of Gaussian smearing. A learned potential proposed each route, and r²SCAN and HSE06 each relaxed its ends and its elastic band, unless a member's note says otherwise. The other hybrids are single points on HSE06's path, and the other functionals on r²SCAN's. Each member has its own lowest route, so the partner atoms can differ, as well as what the series changes. A route has a start and an end. Each is this route's own local minimum, with the reactants or the products side by side, and their lowest form can lie well under it. Against 10 measured activation energies of H₂'s reaction with dangling bonds and of the H's loss, with zero-point terms, HSE06 was 0.35 eV off on average (16% of their size). That missed our marks, but beat predicting no change between like cases. The others' mean misses were: HISS 0.36 eV (17%), r²SCAN 0.39 eV (18%). At the Si and Ge of a channel, its barriers counted from H₂ in the gas were on average 0.33 eV too low (21%), and its energies to free an H atom 0.48 eV too high (18%). Some of the measured barriers count from H₂ dissolved in the oxide, which could move that first error by 0.1 eV (6%) either way. Those are all in Si, SiGe, SiC or SiO₂, and no other material's, passivant's or step's energy was checked. For SiO₂ on strained Si₀.₅Ge₀.₅(001), the HSE06 barrier for electrons from Si₀.₅Ge₀.₅ into amorphous SiO₂, as a mean over its interfaces, is 0.70 eV (23%) under one laboratory's measurement. On SiO₂ on strained Si₀.₅Ge₀.₅(001): The disorder of so small a cell leaves a built-in field of about 0.5 V/nm in the film, in HSE06, which shifts its levels with depth."}, {"for": ["no added charge"], "about": "Plane-wave PAW DFT, with waves that fade out about a cutoff of 510 eV and end at 561, the one k-point (¼, ¼, ¼) and 0.01 eV of Gaussian smearing. A learned potential proposed each route, and r²SCAN and HSE06 each relaxed its ends and its elastic band, unless a member's note says otherwise. The other hybrids are single points on HSE06's path, and the other functionals on r²SCAN's. Each member has its own lowest route, so the partner atoms can differ, as well as what the series changes. A route has a start and an end. Each is this route's own local minimum, with the reactants or the products side by side, and their lowest form can lie well under it. Against 10 measured activation energies of H₂'s reaction with dangling bonds and of the H's loss, with zero-point terms, HSE06 was 0.35 eV off on average (16% of their size). That missed our marks, but beat predicting no change between like cases. The others' mean misses were: HISS 0.36 eV (17%), r²SCAN 0.39 eV (18%). At the Si and Ge of a channel, its barriers counted from H₂ in the gas were on average 0.33 eV too low (21%), and its energies to free an H atom 0.48 eV too high (18%). Some of the measured barriers count from H₂ dissolved in the oxide, which could move that first error by 0.1 eV (6%) either way. Those are all in Si, SiGe, SiC or SiO₂, and no other material's, passivant's or step's energy was checked. On SiO₂ on strained Si₀.₅Ge₀.₅(001): The disorder of so small a cell leaves a built-in field of about 0.5 V/nm in the film, in HSE06, which shifts its levels with depth."}], "members": [{"member": "−1", "note": "It breaks Si1–H209 and Si4–Si10. It forms Si4–H209 and Si10–H209. In HSE06 the path passes a well of at least 0.27 eV, so it is more than one step, and only one of its tops was climbed. In r²SCAN the path passes a well of at least 1.66 eV, which may come from a detour of the band, and only one of its tops was climbed. In r²SCAN another route's end, with the products placed otherwise, lies 0.06 eV under this one's, so the barrier from there is that much higher.", "HSE06": 3.01, "HISS": 3.26, "r²SCAN": 3.0}, {"member": "no added charge", "note": "It breaks Si1–H209 and Si4–Si10. It forms Si4–H209 and Si10–H209.", "HSE06": 2.94, "HISS": 3.25, "r²SCAN": 2.87, "RPBE": 2.65}, {"member": "+1", "note": "It breaks Si1–H209 and Si10–Ge18. It forms Si10–H209 and Ge18–H209. In r²SCAN another route's end, with the products placed otherwise, lies 0.43 eV under this one's, so the barrier from there is that much higher.", "HSE06": 2.66, "HISS": 2.76, "r²SCAN": 2.82}], "agreement": {"margin": 0.05, "all methods": {"on_each_member's_sign": {"agree": 3, "disagree": 0}, "on_each_pair's_order": {"agree": 1, "disagree": 0, "too_close_to_tell": 2}}, "HISS against HSE06": {"on_each_member's_sign": {"agree": 3, "disagree": 0}, "on_each_pair's_order": {"agree": 2, "disagree": 0, "too_close_to_tell": 1}, "mean_difference": 0.22, "mean_absolute_difference_as_percent_of_the_mean_size": 7.7, "mean_absolute_difference_in_changes_between_members_as_percent_of_their_mean_size": 60.0}, "r²SCAN against HSE06": {"on_each_member's_sign": {"agree": 3, "disagree": 0}, "on_each_pair's_order": {"agree": 2, "disagree": 0, "too_close_to_tell": 1}, "mean_difference": 0.0267, "mean_absolute_difference_as_percent_of_the_mean_size": 2.8, "mean_absolute_difference_in_changes_between_members_as_percent_of_their_mean_size": 65.7}}}, {"quantity": "the reverse barrier, in eV", "methods_and_checks": [{"for": ["no added charge"], "about": "Plane-wave PAW DFT, with waves that fade out about a cutoff of 510 eV and end at 561, the one k-point (¼, ¼, ¼) and 0.01 eV of Gaussian smearing. A learned potential proposed each route, and r²SCAN and HSE06 each relaxed its ends and its elastic band, unless a member's note says otherwise. The other hybrids are single points on HSE06's path, and the other functionals on r²SCAN's. Each member has its own lowest route, so the partner atoms can differ, as well as what the series changes. A route has a start and an end. Each is this route's own local minimum, with the reactants or the products side by side, and their lowest form can lie well under it. Against 10 measured activation energies of H₂'s reaction with dangling bonds and of the H's loss, with zero-point terms, HSE06 was 0.35 eV off on average (16% of their size). That missed our marks, but beat predicting no change between like cases. The others' mean misses were: HISS 0.36 eV (17%), r²SCAN 0.39 eV (18%). At the Si and Ge of a channel, its barriers counted from H₂ in the gas were on average 0.33 eV too low (21%), and its energies to free an H atom 0.48 eV too high (18%). Some of the measured barriers count from H₂ dissolved in the oxide, which could move that first error by 0.1 eV (6%) either way. Those are all in Si, SiGe, SiC or SiO₂, and no other material's, passivant's or step's energy was checked. On SiO₂ on strained Si₀.₅Ge₀.₅(001): The disorder of so small a cell leaves a built-in field of about 0.5 V/nm in the film, in HSE06, which shifts its levels with depth."}, {"for": ["+1"], "about": "Plane-wave PAW DFT, with waves that fade out about a cutoff of 510 eV and end at 561, the one k-point (¼, ¼, ¼) and 0.01 eV of Gaussian smearing. A learned potential proposed each route, and r²SCAN and HSE06 each relaxed its ends and its elastic band, unless a member's note says otherwise. The other hybrids are single points on HSE06's path, and the other functionals on r²SCAN's. Each member has its own lowest route, so the partner atoms can differ, as well as what the series changes. A route has a start and an end. Each is this route's own local minimum, with the reactants or the products side by side, and their lowest form can lie well under it. Against 10 measured activation energies of H₂'s reaction with dangling bonds and of the H's loss, with zero-point terms, HSE06 was 0.35 eV off on average (16% of their size). That missed our marks, but beat predicting no change between like cases. The others' mean misses were: HISS 0.36 eV (17%), r²SCAN 0.39 eV (18%). At the Si and Ge of a channel, its barriers counted from H₂ in the gas were on average 0.33 eV too low (21%), and its energies to free an H atom 0.48 eV too high (18%). Some of the measured barriers count from H₂ dissolved in the oxide, which could move that first error by 0.1 eV (6%) either way. Those are all in Si, SiGe, SiC or SiO₂, and no other material's, passivant's or step's energy was checked. For SiO₂ on strained Si₀.₅Ge₀.₅(001), the HSE06 barrier for electrons from Si₀.₅Ge₀.₅ into amorphous SiO₂, as a mean over its interfaces, is 0.70 eV (23%) under one laboratory's measurement. On SiO₂ on strained Si₀.₅Ge₀.₅(001): The disorder of so small a cell leaves a built-in field of about 0.5 V/nm in the film, in HSE06, which shifts its levels with depth."}], "members": [{"member": "no added charge", "note": "It breaks Si1–H209 and Si4–Si10. It forms Si4–H209 and Si10–H209.", "HSE06": 0.76, "HISS": 0.84, "r²SCAN": 0.76, "RPBE": 0.68}, {"member": "+1", "note": "It breaks Si1–H209 and Si10–Ge18. It forms Si10–H209 and Ge18–H209. In r²SCAN another route's end, with the products placed otherwise, lies 0.43 eV under this one's, so the barrier from there is that much higher.", "HSE06": 0.22, "HISS": 0.32, "r²SCAN": 0.21}], "agreement": {"margin": 0.05, "all methods": {"on_each_member's_sign": {"agree": 2, "disagree": 0}, "on_each_pair's_order": {"agree": 1, "disagree": 0}}, "HISS against HSE06": {"on_each_member's_sign": {"agree": 2, "disagree": 0}, "on_each_pair's_order": {"agree": 1, "disagree": 0}, "mean_difference": 0.09, "mean_absolute_difference_as_percent_of_the_mean_size": 18.4, "mean_absolute_difference_in_changes_between_members_as_percent_of_their_mean_size": 3.7}, "r²SCAN against HSE06": {"on_each_member's_sign": {"agree": 2, "disagree": 0}, "on_each_pair's_order": {"agree": 1, "disagree": 0}, "mean_difference": -0.005, "mean_absolute_difference_as_percent_of_the_mean_size": 1.0, "mean_absolute_difference_in_changes_between_members_as_percent_of_their_mean_size": 1.9}}}]}